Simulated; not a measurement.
{"formula": "CsPb2O4", "space_group": "R3m", "property": "relaxed structure and formation energy", "method": {"name": "r²SCAN", "program": "dft", "known_error": "On oxides and halides in our tests, it missed measured formation enthalpies by 0.07 eV per atom and volumes by 1% on average. Its competing phases and elements may have used any of our builds. Put on one zero, their energies agreed within 0.13 meV per atom in nine of ten, but about one magnetic run in fifty ended in another state."}, "notes": ["A learned potential took the relaxation's first steps, and DFT finished it. No distortion of lower symmetry was looked for, except any that an order of spins or orbitals brings, so the crystal may be unstable against one.", "The values with spin–orbit coupling rest on a further run, with no atom moved. All the others leave it out. In our tests on four compounds of Pb, formation energies lay 0.12 eV per atom below measured enthalpies on average without the coupling, and 0.03 below with it.", "The hull is built from a list of measured and predicted phases of these elements, in the same method. Most of those were relaxed by a learned potential and then loosely by DFT, which in a few left the potential's cell as it was.", "Without spin–orbit coupling, which lowers free atoms of Tl, Pb, Bi and Po, the cohesive energy is too high.", "A label such as Cs1 counts that element's sites, in the structure's order.", "The formation energy is relative to bcc Cs, fcc Pb and O₂ molecules.", "Our list of phases has no other structure of this formula, so none was compared.", "The gap in r²SCAN is typically 20 to 30% too narrow, by our tests."], "structure": {"cell": {"a": 6.797, "c": 21.369}, "sites": [["Cs", "3a", 0, 0, 0], ["Cs", "3a", 0, 0, 0.2728], ["Pb", "3a", 0, 0, 0.5957], ["Pb", "9b", 0.1703, 0.8297, 0.4652], ["O", "3a", 0, 0, 0.4146], ["O", "3a", 0, 0, 0.8568], ["O", "9b", 0.1548, 0.8452, 0.7513], ["O", "9b", 0.1943, 0.8057, 0.1936]], "relaxed_in": "r²SCAN", "before_relaxation": {"source": "a calculated one from the Alexandria database", "space_group": "R3m", "cell": {"a": 6.921, "c": 21.507}, "sites": [["Cs", "3a", 0, 0, 0], ["Cs", "3a", 0, 0, 0.2693], ["Pb", "3a", 0, 0, 0.5945], ["Pb", "9b", 0.1706, 0.8294, 0.4635], ["O", "3a", 0, 0, 0.4124], ["O", "3a", 0, 0, 0.8556], ["O", "9b", 0.154, 0.846, 0.7488], ["O", "9b", 0.194, 0.806, 0.1924]]}}, "values": {"formation_energy_eV_per_atom": -1.139, "energy_above_hull_meV_per_atom": 68, "cohesive_energy_eV_per_atom": 3.66, "band_gap_eV": 1.91, "gap_is_direct": false, "least_direct_gap_eV": 1.97, "density_g_per_cm3": 7.12, "volume_Å3_per_atom": 20.35, "magnetic_order": "none", "formation_energy_with_spin_orbit_eV_per_atom": -1.073, "band_gap_with_spin_orbit_eV": 1.92, "least_direct_gap_with_spin_orbit_eV": 1.98, "dimensions_of_bonding": 3, "is_polar": true, "nearest_neighbours_Å": {"Pb–O": 2.13, "Cs–O": 2.77}, "neighbours": {"Cs1": "4 O (3 at 2.77 and 1 at 3.06 Å) [CsO₄, with angles of 82 and 131°]", "Cs2": "4 O (3 at 2.85 and 1 at 3.03 Å) [CsO₄, with angles of 88 and 126°]", "Pb1": "3 O at 2.20 Å [PbO₃ trigonal pyramid]", "Pb2": "6 O at 2.13 to 2.29 Å [PbO₆ octahedron, angles 77 to 101°]", "O1 and O2": "3 Pb at 2.28 to 2.29 Å and 1 Cs at 3.03 to 3.06 Å", "O3": "2 Pb at 2.13 Å (103° apart) and 1 Cs at 2.77 Å", "O4": "3 Pb (1 at 2.20 and 2 at 2.27 Å) and 1 Cs at 2.85 Å"}, "shortest_distances_of_other_pairs_Å": {"Pb–Pb": 3.32, "Cs–Pb": 3.93}, "lowest_mixture_of_other_formulas": [{"formula": "Cs2Pb3O7", "space_group": "P-1", "share_of_atoms": 0.643, "formation_energy_eV_per_atom": -1.198, "structure_is_from": "our own calculations"}, {"formula": "Cs2Pb4O7", "space_group": "P-1", "share_of_atoms": 0.232, "formation_energy_eV_per_atom": -1.253, "structure_is_by_analogy": true}, {"formula": "Pb3O4", "space_group": "P4_2/mbc", "share_of_atoms": 0.125, "formation_energy_eV_per_atom": -1.166, "structure_is_from": "the Materials Project"}], "energy_above_that_mixture_meV_per_atom": 68}, "notes_on_the_results": {"notes": ["Through its 3 O, Pb1 shares edges with 3 Pb. Through its 6 O, Pb2 shares edges with 5 Pb. That count leaves out Cs.", "The relaxed crystal is itself among the listed phases, one from Alexandria.", "No moments survive from a start with parallel spins.", "The band gap is indirect, from a point near k = (0, 0.29, 0.25) to the zone-boundary point k = (0, 0, 1.5). The least direct gap lies at the zone-boundary point k = (0, 0, 1.5). Here k is in the reciprocal axes of the conventional cell."]}, "run_times": {"relaxation_and_ground_state": ["The learned potential PET-MAD, first guess at the structure, which DFT may not use (14 atoms): 10 s on 4 vCPUs (Intel Xeon).", "r²SCAN single point, 3 runs (14 atoms): from 7 s (25 k-points) to 30 s (50 k-points, spin-polarised) on 4 vCPUs, summing to 50 s.", "r²SCAN relaxation (14 atoms, 50 k-points, 5 steps): 13 s on 4 vCPUs (AMD EPYC).", "r²SCAN single point with band energies, 2 runs (14 atoms, 50 k-points): 10 s (bands at 29 k-points) and 23 s (bands at 18 k-points) on 4 vCPUs.", "r²SCAN+SOC single point with band energies (14 atoms, 25 k-points, bands at 10 k-points): 11 s on 16 vCPUs (Intel Xeon).", "Together these used 10 vCPU-minutes."]}}